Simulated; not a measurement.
{"formula": "Ca2YPt4Ge3", "space_group": "P-4m2", "property": "Bader charges", "method": {"name": "r²SCAN, with Bader's analysis of the density", "program": "our DFT code", "known_error": "In our tests on over 100 crystals, our DFT code's and VASP's mean charges of an element differed by 0.01 e in the median, and by about 0.3 e at most, in perchlorates, where our DFT code's match a calculation with all the electrons."}, "notes": ["Sites are numbered by element in the order of the structure's list, and are given only where an element's atoms differ by 0.05 e or more.", "A Bader charge is not an oxidation state: in a salt it's usually smaller, and in an alloy it also counts how the atoms share the space.", "Our own script averages the atoms' charges, and gives any maximum of the density on a bond between two like atoms of a non-metal or metalloid to those atoms.", "Electrons between the atoms, as in an electride, count as an atom's unless the density has a maximum there.", "The values leave out spin–orbit coupling."], "structure": {"cell": {"a": 4.272, "c": 11.043}, "sites": [["Ca", "2g", 0, 0.5, 0.2729], ["Y", "1a", 0, 0, 0], ["Pt", "1c", 0.5, 0.5, 0.5], ["Pt", "1d", 0, 0, 0.5], ["Pt", "2g", 0, 0.5, 0.8405], ["Ge", "1b", 0.5, 0.5, 0], ["Ge", "2g", 0, 0.5, 0.622]], "relaxed_in": "r²SCAN", "starting_structure": "a calculated one from the Alexandria database"}, "values": {"mean_charges_e": {"Ca": 1.45, "Y": 1.65, "Pt": -1.2, "Ge": 0.08}, "charges_of_unlike_sites_e": {"Pt1": -0.86, "Pt2": -0.89, "Pt3": -1.52, "Ge1": -0.43, "Ge2": 0.33}, "mean_basin_volumes_Å3": {"Ca": 13.9, "Y": 14.9, "Pt": 26.1, "Ge": 18.1}}, "ground_state": {"method": "r²SCAN", "program": "our DFT code", "energy_above_hull_meV_per_atom": 109, "magnetic_order": "none"}, "run_times": {"this_property": ["Our DFT code, r²SCAN single point with Bader charges (10 atoms, 432 k-points): 80 s on 4 vCPUs (Intel Xeon)."]}}